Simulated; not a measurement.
{"formula": "SrAuSi3", "space_group": "I4mm", "property": "relaxed structure and ground state", "method": {"name": "PBEsol", "program": "dft", "in_general": "The crystal is relaxed with density functional theory in a plane-wave PAW code, using PBEsol, a GGA functional, with spin. DFT starts from a learned potential's guess (PET-MAD or PET-OMat) where that lies near the starting structure, and from the starting structure too where the guess goes far. A few collinear magnetic orders are tried wherever a moment survives, and the relaxation keeps the starting symmetry unless such an order lowers it. All this is at 0 K, for perfectly ordered crystals, without zero-point energy, spin–orbit coupling, a Hubbard U or long-range dispersion forces."}, "values": {"volume_Å3_per_atom": 19.01, "density_g_per_cm3": 6.44, "formation_energy_eV_per_atom": -0.451, "band_gap_eV": 0.0, "magnetic_order": "none"}, "structure": {"cell": {"a": 4.391, "c": 9.861}, "sites": [["Sr", "2a", 0, 0, 0], ["Au", "2a", 0, 0, 0.3654], ["Si", "2a", 0, 0, 0.6181], ["Si", "4b", 0, 0.5, 0.2422]], "relaxed_in": "PBEsol", "starting_structure": "a calculated one from the Materials Project", "before_relaxation": {"space_group": "I4mm", "cell": {"a": 4.428, "c": 9.91}, "sites": [["Sr", "2a", 0, 0, 0], ["Au", "2a", 0, 0, 0.3658], ["Si", "2a", 0, 0, 0.6205], ["Si", "4b", 0, 0.5, 0.2432]]}}, "notes_on_the_results": {"notes": ["Relaxed SrAuSi₃: space group I4mm, 5 atoms in the primitive cell, 19.01 Å³ per atom, 6.44 g/cm³", "Neighbours: Sr has 12 Si (4 at 3.24, 4 at 3.32 and 4 at 3.36 Å) and 4 Au at 3.38 Å [1 more Si at 3.77 Å]. Au has 5 Si (1 at 2.49 and 4 at 2.51 Å) and 4 Sr at 3.38 Å. Si1 has 1 Au at 2.49 Å, 4 Si at 2.51 Å and 4 Sr at 3.32 Å [1 more Sr at 3.77 Å]. Si2 has 2 Au at 2.51 Å, 2 Si at 2.51 Å and 4 Sr (2 at 3.24 and 2 at 3.36 Å) [4 more Si at 3.10 Å].", "Formation energy: −0.451 eV per atom, from fcc Sr (space group Fm-3m), fcc Au (space group Fm-3m) and Si (space group Fd-3m).", "Magnetism: no moments survive from a start with parallel spins.", "Band gap (PBEsol): none, so it is a metal. The density of states at the Fermi level, averaged over about 0.1 eV, is 0.26 per eV per atom."]}, "run_times": {"this_calculation": ["PBEsol single point, 4 runs (5 atoms): from 5 s (5×5×5 k-mesh, spin-polarised) to 9 s (972 k-points) on 4 vCPUs (AMD EPYC), summing to 25 s.", "PBEsol relaxation, 2 runs (5 atoms): 8 s (400 k-points, 5 steps) and 14 s (972 k-points, 4 steps) on 4 vCPUs (AMD EPYC).", "PBEsol single point with band energies (5 atoms, 512 k-points, bands at 199 k-points): 11 s on 4 vCPUs (AMD EPYC).", "Together these used 3.9 vCPU-minutes."]}}